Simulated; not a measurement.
{"formula": "BaMg2Sb2", "space_group": "I4/mmm", "property": "surface energy and band edges", "of": {"face": "(1 0 3)", "termination": "Mg, with Sb at 0.48 Å beneath it as cut"}, "method": {"name": "r²SCAN+rVV10 on a slab, with HSE06 for the band edges that are marked so", "program": "dft", "known_error": "In our tests on ten faces, ionisation energies were on average 0.4 eV off in HSE06 and 0.8 in r²SCAN, and up to 1.1 and 1.7 too low (MgO), and seven faces' affinities 0.3 and 0.4 eV off on average, and up to 0.9 and 1.2; the surface energy is untested."}, "notes": ["The slab is bare and stoichiometric. A learned potential (PET-OMat) chose its cut and starting positions, from which r²SCAN+rVV10 relaxed it, with its middle held. A reconstruction may have been missed.", "The values leave out spin–orbit coupling.", "The remaining notes are on the crystal's structure and ground state.", "Without spin–orbit coupling, a narrow gap in r²SCAN+rVV10 of a compound of Sb, Te, Hg or Tl can be too wide as well as too narrow."], "values": {"surface_energy_J_per_m2": 0.53, "ionisation_energy_eV": 3.81, "electron_affinity_eV": 3.13, "ionisation_energy_hse06_eV": 3.87, "electron_affinity_hse06_eV": 3.0, "gap_at_face_eV": 0.68, "tensile_surface_stress_averaged_over_directions_N_per_m": 0.8, "outer_atoms_move_out_from_slab_middle_A": {"Mg": -0.07}}, "structure": {"cell": {"a": 4.55, "c": 14.722}, "sites": [["Ba", "2a", 0, 0, 0], ["Mg", "4d", 0, 0.5, 0.25], ["Sb", "4e", 0, 0, 0.3685]], "relaxed_in": "r²SCAN+rVV10", "starting_structure": "a calculated one from the Open Quantum Materials Database", "slab": {"atoms": 35, "thickness_A": 23.4, "surface_cell": {"a": 4.55, "b": 10.29, "gamma": 102.8}}}, "ground_state": {"method": "r²SCAN+rVV10", "program": "dft", "energy_above_hull_meV_per_atom": 37, "magnetic_order": "none"}, "notes_on_the_results": {"notes": ["The cut breaks 8.8 Ba–Sb (3.75 Å) and 4.4 Mg–Sb (2.87 Å) bonds per nm², besides 4.4 Mg–Mg (3.22 Å) contacts, for the two new faces together.", "The remaining notes are on the crystal's structure and ground state.", "The crystal lies 37 meV per atom above another structure of this formula, a measured one (COD 7221202) in space group P-3m1."]}, "run_times": {"this_property": ["The learned potential PET-OMat, first guess at the structure, which DFT may not use (5 atoms): 10 s on 4 vCPUs (Intel Xeon).", "The learned potential PET-OMat, screening and relaxations of candidate slabs, 3 runs (at most 128 atoms): from 27 s (1 face) to 2.0 min (13 faces) on 16 vCPUs (Intel Xeon), summing to 3.4 min.", "r²SCAN+rVV10 relaxation in a fixed cell, 8 runs (cell with vacuum): from 15 s (25 atoms, 15 k-points, 4 steps) to 1.8 min (60 atoms, 9 k-points, 8 steps) on 16 vCPUs, summing to 5.5 min.", "r²SCAN+rVV10 single point, 7 runs: from 14 s (10 atoms, 5×5×5 k-mesh) to 47 s (25 atoms, 8 k-points, cell with vacuum) on 4 vCPUs (Intel Xeon), summing to 3.4 min.", "r²SCAN+rVV10 single point, 9 runs: from 10 s (10 atoms, 128 k-points) to 1.9 min (60 atoms, 16 k-points, cell with vacuum) on 16 vCPUs, summing to 5.3 min.", "r²SCAN+rVV10 single point with band energies, 4 runs (cell with vacuum): from 44 s (30 atoms, 28 k-points, bands at 29 k-points) to 91 s (60 atoms, 16 k-points, bands at 17 k-points) on 16 vCPUs, summing to 4.2 min.", "r²SCAN+rVV10 single point with band energies (5 atoms, 147 k-points, bands at 1 k-point): 10 s on 4 vCPUs (Intel Xeon).", "HSE06 single point with band energies (5 atoms, 147 k-points, bands at 5 k-points): 14 s on 16 vCPUs (AMD EPYC).", "HSE06 single point, 4 runs (cell with vacuum): from 39 s (20 atoms, 9 k-points) to 2.0 min (25 atoms, 8 k-points) on 16 vCPUs (Intel Xeon), summing to 5.5 min.", "Together these used 6.7 vCPU-hours.", "These runs were for 4 cuts of its faces together."]}}